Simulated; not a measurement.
{"formula": "Sr2ThF8", "space_group": "I4/mmm", "property": "relaxed structure and formation energy", "method": {"name": "r²SCAN", "program": "our DFT code", "known_error": "On oxides and halides in our tests, it missed measured formation enthalpies by 0.07 eV per atom and volumes by 1% on average. Its competing phases and elements may have used any of our builds. Put on one zero, their energies agreed within 0.13 meV per atom in nine of ten, but about one magnetic run in fifty ended in another state."}, "notes": ["A learned potential took the relaxation's first steps, and DFT finished it. No distortion of lower symmetry was looked for, except any that an order of spins or orbitals brings, so the crystal may be unstable against one.", "The values with spin–orbit coupling rest on a further run, with no atom moved. All the others leave it out. In our tests on ThN and ThTe, the coupling raised the formation energy by 0.01 eV per atom in our DFT code, but by 0.06 and 0.03 in VASP.", "The hull is built from a list of measured and predicted phases of these elements, in the same method. Most of those were relaxed by a learned potential and then loosely by DFT, which in a few left the potential's cell as it was.", "In our tests the cohesive energies of Th to Cm missed by up to 1 eV per atom.", "The formation energy is relative to fcc Sr (ferromagnetic in r²SCAN, unlike the real metal; the moments lower that metal by about 8 meV per Sr atom), fcc Th and F₂ molecules.", "Our list of phases has no other structure of this formula, so none was compared.", "Thorium has no stable isotope, so this crystal is radioactive.", "The gap of a halide in r²SCAN is typically 25 to 35% too narrow, by our tests."], "values": {"formation_energy_eV_per_atom": -4.299, "energy_above_hull_meV_per_atom": 63, "cohesive_energy_eV_per_atom": 5.8, "band_gap_eV": 7.68, "gap_is_direct": false, "least_direct_gap_eV": 7.71, "density_g_per_cm3": 4.79, "volume_Å3_per_atom": 17.63, "magnetic_order": "none", "formation_energy_with_spin_orbit_eV_per_atom": -4.299, "band_gap_with_spin_orbit_eV": 7.6, "least_direct_gap_with_spin_orbit_eV": 7.65, "dimensions_of_bonding": 3, "is_polar": false, "nearest_neighbours_Å": {"Th–F": 2.34, "Sr–F": 2.51}, "neighbours": {"Sr": "8 F at 2.51 Å [SrF₈ cube]", "Th": "8 F at 2.34 Å [ThF₈ cube]", "F": "1 Th at 2.34 Å and 2 Sr at 2.51 Å"}, "lowest_mixture_of_other_formulas": [{"formula": "SrThF6", "space_group": "Cmmm", "share_of_atoms": 0.727, "formation_energy_eV_per_atom": -4.407, "structure_is_from": "our own calculations"}, {"formula": "SrF2", "space_group": "Fm-3m", "share_of_atoms": 0.273, "formation_energy_eV_per_atom": -4.24, "structure_is_from": "the Materials Project"}], "energy_above_that_mixture_meV_per_atom": 63}, "structure": {"cell": {"a": 5.88, "c": 11.22}, "sites": [["Sr", "4d", 0, 0.5, 0.25], ["Th", "2a", 0, 0, 0], ["F", "16m", 0.224, 0.224, 0.1258]], "relaxed_in": "r²SCAN", "before_relaxation": {"source": "a calculated one, made by putting other elements into a structure from the Materials Project or the Crystallography Open Database and relaxing it with the learned potential PET-OMat", "space_group": "I4/mmm", "cell": {"a": 5.958, "c": 11.294}, "sites": [["Sr", "4d", 0, 0.5, 0.25], ["Th", "2a", 0, 0, 0], ["F", "16m", 0.2226, 0.2226, 0.1254]]}}, "notes_on_the_results": {"notes": ["Through its 8 F, Sr shares edges with 4 Sr and 4 Th. Through its 8 F, Th shares edges with 8 Sr.", "No moments survive from a start with parallel spins.", "The band gap is indirect, from Γ to the zone-boundary point k = (0.5, 0.5, 0). The least direct gap lies at Γ. Here k is in the reciprocal axes of the conventional cell."]}, "run_times": {"relaxation_and_ground_state": ["Our DFT code, r²SCAN single point, 3 runs (11 atoms): from 5 s (32 k-points) to 12 s (75 k-points, spin-polarised) on 4 vCPUs, summing to 26 s.", "Our DFT code, r²SCAN relaxation (11 atoms, 75 k-points, 6 steps): 11 s on 4 vCPUs (AMD EPYC).", "Our DFT code, r²SCAN single point with band energies, 2 runs (11 atoms, 75 k-points): 6 s (bands at 14 k-points) and 19 s (bands at 50 k-points) on 4 vCPUs.", "Our DFT code, r²SCAN+SOC single point with band energies (11 atoms, 32 k-points, bands at 10 k-points): 10 s on 4 vCPUs (AMD EPYC 9R45).", "Together these used 4.8 vCPU-minutes."]}}